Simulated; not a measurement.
{"formula": "AcBrClF", "space_group": "R3m", "property": "relaxed structure and formation energy", "method": {"name": "r²SCAN+rVV10", "program": "dft", "known_error": "On layered crystals in our tests, it missed measured formation enthalpies by 0.08 eV per atom and volumes by 1.9% on average."}, "notes": ["The values with spin–orbit coupling rest on a further run, with no atom moved. All the others leave it out.", "The hull is built from a list of measured and predicted phases of these elements, in the same method. Most of those were relaxed by a learned potential and then loosely by DFT, which in a few left the potential's cell as it was.", "The formation energy is relative to fcc Ac, solid Br₂, Cl₂ molecules and F₂ molecules.", "Our list of phases has no other structure of this formula, so none was compared.", "Actinium has no stable isotope, so this crystal is radioactive.", "The gap of a halide in r²SCAN+rVV10 is typically 25 to 35% too narrow, by our tests."], "structure": {"cell": {"a": 4.347, "c": 19.755}, "sites": [["Ac", "3a", 0, 0, 0], ["Br", "3a", 0, 0, 0.231], ["Cl", "3a", 0, 0, 0.4215], ["F", "3a", 0, 0, 0.6664]], "relaxed_in": "r²SCAN+rVV10", "before_relaxation": {"source": "a calculated one from the Alexandria database", "space_group": "R3m", "cell": {"a": 4.375, "c": 21.59}, "sites": [["Ac", "3a", 0, 0, 0], ["Br", "3a", 0, 0, 0.2395], ["Cl", "3a", 0, 0, 0.4151], ["F", "3a", 0, 0, 0.667]]}}, "values": {"formation_energy_eV_per_atom": -3.304, "energy_above_hull_meV_per_atom": 30, "cohesive_energy_eV_per_atom": 5.18, "band_gap_eV": 4.99, "gap_is_direct": false, "least_direct_gap_eV": 5.22, "density_g_per_cm3": 5.57, "volume_Å3_per_atom": 26.94, "magnetic_order": "none", "formation_energy_with_spin_orbit_eV_per_atom": -3.297, "band_gap_with_spin_orbit_eV": 4.9, "least_direct_gap_with_spin_orbit_eV": 5.13, "dimensions_of_bonding": 2, "is_polar": true, "nearest_neighbours_Å": {"Ac–F": 2.51, "Ac–Cl": 3.05, "Br–F": 3.22}, "neighbours": {"Ac": "3 F at 2.51 Å, 3 Cl at 3.05 Å and 3 Br at 3.22 Å", "Br": "3 F at 3.22 Å and 3 Ac at 3.22 Å", "Cl": "3 Ac at 3.05 Å", "F": "3 Ac at 2.51 Å"}, "lowest_mixture_of_other_formulas": [{"formula": "AcBrF2", "space_group": "R-3m", "share_of_atoms": 0.5, "formation_energy_eV_per_atom": -3.894, "structure_is_from": "our own calculations"}, {"formula": "AcCl3", "space_group": "P6_3/m", "share_of_atoms": 0.333, "formation_energy_eV_per_atom": -2.962, "structure_is_from": "the Materials Project"}, {"formula": "AcBr3", "space_group": "P6_3/m", "share_of_atoms": 0.167, "formation_energy_eV_per_atom": -2.394, "structure_is_from": "the Materials Project"}], "energy_above_that_mixture_meV_per_atom": 30}, "notes_on_the_results": {"notes": ["DFT reaches this structure both by itself and after a learned potential has taken the relaxation's first steps. No distortion of lower symmetry was looked for, except any that an order of spins or orbitals brings, so the crystal may be unstable against one.", "Through its 3 Br, 3 Cl and 3 F, Ac shares faces with 6 Ac.", "The strongest bonds, judged by their lengths, form layers, and the shortest contact between those is Br–Cl at 3.78 Å.", "No moments survive from a start with parallel spins.", "The band gap is indirect, from Γ to the zone-boundary point k = (0, 0, 1.5). The least direct gap lies at Γ. Here k is in the reciprocal axes of the conventional cell."]}, "run_times": {"relaxation_and_ground_state": ["The learned potential PET-MAD, first guess at the structure, which DFT may not use (4 atoms): 17 s on 4 vCPUs (AMD EPYC).", "r²SCAN+rVV10 single point, 3 runs (4 atoms): from 12 s (64 k-points) to 25 s (108 k-points, spin-polarised) on 4 vCPUs (Intel Xeon), summing to 61 s.", "r²SCAN+rVV10 relaxation, 4 runs (4 atoms): from 32 s (64 k-points, 3 steps) to 1.9 min (108 k-points, 10 steps) on 4 vCPUs (Intel Xeon), summing to 3.8 min.", "r²SCAN+rVV10 single point with band energies, 2 runs (4 atoms, 108 k-points): 14 s (bands at 13 k-points) and 23 s (bands at 68 k-points) on 4 vCPUs (Intel Xeon).", "r²SCAN+rVV10+SOC single point with band energies (4 atoms, 64 k-points, bands at 10 k-points): 33 s on 4 vCPUs (Intel Xeon).", "Together these used 25 vCPU-minutes."]}}